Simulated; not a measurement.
{"formula": "TaOF3", "space_group": "P4_2/mnm", "property": "relaxed structure and formation energy", "method": {"name": "r²SCAN+rVV10", "program": "dft", "known_error": "On crystals of molecules or chains in our tests, it missed measured formation enthalpies by 0.07 eV per atom and volumes by 3% on average; but in 131 F-rich crystals, r²SCAN+rVV10, mostly without a U, made every volume smaller than the measured one, by 6% on average. Its competing phases and elements may have used any of our builds. Put on one zero, their energies agreed within 0.13 meV per atom in nine of ten, but about one magnetic run in fifty ended in another state."}, "notes": ["The values with spin–orbit coupling rest on a further run, with no atom moved. All the others leave it out.", "The hull is built from a list of measured and predicted phases of these elements, in the same method. Most of those were relaxed by a learned potential and then loosely by DFT, which in a few left the potential's cell as it was.", "In our tests the cohesive energies of 22 transition metals missed by 0.4 eV per atom on average, and a compound carries its elements' errors in proportion.", "A label such as F1 counts that element's sites, in the structure's order.", "The formation energy is relative to bcc Ta, O₂ molecules and F₂ molecules.", "In a wide-gap oxide of Ti, V, Nb, Ta, Mo or W, the gap in r²SCAN+rVV10 is typically 0 to 15% below the measured edge of absorption, by our tests."], "structure": {"cell": {"a": 8.335, "c": 3.795}, "sites": [["Ta", "4f", 0.1456, 0.1456, 0], ["O", "4g", 0.374, 0.626, 0], ["F", "4g", 0.1035, 0.8965, 0], ["F", "8i", 0.1242, 0.3653, 0]], "relaxed_in": "r²SCAN+rVV10", "before_relaxation": {"source": "a calculated one from the Open Quantum Materials Database", "space_group": "P4_2/mnm", "cell": {"a": 8.082, "c": 3.778}, "sites": [["Ta", "4f", 0.1501, 0.1501, 0], ["O", "4g", 0.3735, 0.6265, 0], ["F", "4g", 0.1085, 0.8915, 0], ["F", "8i", 0.1258, 0.3782, 0]]}}, "values": {"formation_energy_eV_per_atom": -3.371, "energy_above_hull_meV_per_atom": 72, "cohesive_energy_eV_per_atom": 6.14, "band_gap_eV": 4.56, "gap_is_direct": false, "least_direct_gap_eV": 4.72, "density_g_per_cm3": 6.4, "volume_Å3_per_atom": 13.18, "magnetic_order": "none", "formation_energy_with_spin_orbit_eV_per_atom": -3.368, "band_gap_with_spin_orbit_eV": 4.53, "least_direct_gap_with_spin_orbit_eV": 4.68, "dimensions_of_bonding": 1, "is_polar": false, "nearest_neighbours_Å": {"Ta–F": 1.84, "Ta–O": 1.91}, "neighbours": {"Ta": "4 F (2 at 1.84 and 2 at 2.11 Å) and 2 O at 1.91 Å [TaF₄O₂ octahedron, uneven bonds, angles 71 to 101°]", "O": "2 Ta at 1.91 Å (166° apart)", "F1": "2 Ta at 2.11 Å (109° apart)", "F2": "1 Ta at 1.84 Å"}, "shortest_distances_of_other_pairs_Å": {"Ta–Ta": 3.43}, "lowest_mixture_of_other_formulas": [{"formula": "TaF5", "space_group": "C2/m", "share_of_atoms": 0.6, "formation_energy_eV_per_atom": -3.488, "structure_is_from": "the Materials Project"}, {"formula": "TaO2F", "space_group": "P3_121", "share_of_atoms": 0.4, "formation_energy_eV_per_atom": -3.291, "structure_is_from": "our own calculations"}], "energy_above_that_mixture_meV_per_atom": 38}, "notes_on_the_results": {"notes": ["DFT reaches this structure both by itself and after a learned potential has taken the relaxation's first steps. No distortion of lower symmetry was looked for, except any that an order of spins or orbitals brings, so the crystal may be unstable against one.", "Through its 2 O and 4 F, Ta shares an edge with 1 Ta, and corners with 2 Ta (Ta–O–Ta 166°).", "The strongest bonds, judged by their lengths, form chains, and the shortest contact between those is F–F at 2.87 Å.", "The crystal lies 72 meV per atom above another structure of this formula, one from OQMD in space group Cmcm. That structure has a formation energy of −3.443 eV per atom and 12.8 Å³ per atom, and is listed with 10 atoms in its primitive cell. On its own mesh of k-points, that structure's gap is 3.8 eV in r²SCAN+rVV10.", "No moments survive from a start with parallel spins.", "The band gap is indirect, from a point near k = (0.46, 0.46, 0.12) to Γ. The least direct gap lies at Γ. Here k is in the reciprocal axes of the conventional cell."]}, "run_times": {"relaxation_and_ground_state": ["The learned potential PET-MAD, first guess at the structure, which DFT may not use (20 atoms): 18 s on 4 vCPUs (AMD EPYC).", "r²SCAN+rVV10 single point, 3 runs (20 atoms): from 7 s (24 k-points) to 12 s (32 k-points, spin-polarised) on 4 vCPUs (AMD EPYC), summing to 29 s.", "r²SCAN+rVV10 relaxation, 3 runs (20 atoms): from 11 s (24 k-points, 4 steps) to 18 s (32 k-points, 8 steps) on 4 vCPUs (AMD EPYC), summing to 42 s.", "r²SCAN+rVV10 relaxation (20 atoms, 160 k-points, 2 steps): 8 s on 16 vCPUs (AMD EPYC).", "r²SCAN+rVV10 single point with band energies, 3 runs (20 atoms, 32 k-points): from 6 s (bands at 34 k-points) to 7 s (bands at 29 k-points) on 16 vCPUs (AMD EPYC), summing to 20 s.", "r²SCAN+rVV10+SOC single point with band energies (20 atoms, 24 k-points, bands at 10 k-points): 10 s on 16 vCPUs (AMD EPYC).", "Together these used 16 vCPU-minutes."]}}